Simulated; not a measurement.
{"formula": "K2ThI6", "space_group": "P-31m", "property": "spin–orbit splittings at the band edges", "method": {"name": "r²SCAN with spin–orbit coupling", "program": "dft", "known_error": "In our tests on 11 semiconductors with no atom heavier than tellurium, r²SCAN's split-off energies were typically 5% under the measured ones (in Carrier and Wei, arXiv:cond-mat/0403409), while its gaps are usually too narrow, and its spin splittings have had only one test against measurement (Sakano et al., arXiv:1205.3005)."}, "notes": ["The bands, and so the gap, were made self-consistent with spin–orbit coupling, with no atom moved.", "The crystal has an inversion, which with time reversal keeps every level twofold, so no band's spins are split.", "The remaining notes are on the crystal's structure and ground state.", "The gap of a halide in r²SCAN+rVV10 is typically 25 to 35% too narrow, by our tests.", "With spin–orbit coupling a gap in r²SCAN+rVV10 is usually too narrow, so it needn't be nearer the real one than the gap without."], "structure": {"cell": {"a": 8.413, "c": 7.035}, "sites": [["K", "2c", "1/3", "2/3", 0], ["Th", "1a", 0, 0, 0], ["I", "6k", 0.2974, 0, 0.2562]], "relaxed_in": "r²SCAN+rVV10", "starting_structure": "a calculated one, made by putting other elements into a structure from the Materials Project or the Crystallography Open Database and relaxing it with the learned potential PET-OMat"}, "values": {"r²SCAN_gap_without_the_coupling_eV": 3.57, "r²SCAN_gap_with_the_coupling_eV": 3.28, "valence_top_at": "Γ", "conduction_bottom_at": "Γ", "valence_spin_splitting_meV": 0, "valence_spin_splitting_coefficient_α_eV_Å": 0, "conduction_spin_splitting_meV": 0, "conduction_spin_splitting_coefficient_α_eV_Å": 0}, "ground_state": {"method": "r²SCAN+rVV10", "program": "dft", "energy_above_hull_meV_per_atom": 38, "magnetic_order": "none"}, "notes_on_the_results": {"notes": ["Without the coupling, neither edge is a threefold level that lies clear of the other bands, so no split-off energy is given.", "The remaining notes are on the crystal's structure and ground state.", "The crystal lies 38 meV per atom above another structure of this formula, one from Alexandria in space group P2_1/c."]}, "run_times": {"this_property": ["r²SCAN single point, 2 runs (9 atoms): 18 s (36 k-points) and 31 s (96 k-points) on 4 vCPUs (Intel Xeon).", "r²SCAN single point with band energies, 2 runs (9 atoms, 36 k-points): 31 s (bands at 22 k-points) and 40 s (bands at 38 k-points) on 4 vCPUs (Intel Xeon).", "r²SCAN+SOC single point with band energies (9 atoms, 36 k-points, with a search for the band edges over many further k-points): 26 s on 16 vCPUs (Intel Xeon).", "Together these used 15 vCPU-minutes."]}}